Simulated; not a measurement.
{"formula": "C3H9Cl2CuNO2", "space_group": "P2_1/c", "property": "Bader charges", "method": {"name": "r²SCAN+rVV10, with Bader's analysis of the density", "program": "our DFT code", "known_error": "In our tests on over 100 crystals, our DFT code's and VASP's mean charges of an element differed by 0.01 e in the median, and by about 0.3 e at most, in perchlorates, where our DFT code's match a calculation with all the electrons."}, "notes": ["Sites are numbered by element in the order of the structure's list, and are given only where an element's atoms differ by 0.05 e or more.", "A Bader charge is not an oxidation state: in a salt it's usually smaller, and in an alloy it also counts how the atoms share the space.", "Our own script averages the atoms' charges, and gives any maximum of the density on a bond between two like atoms of a non-metal or metalloid to those atoms.", "The remaining notes are on the crystal's structure and ground state.", "r²SCAN binds monovalent Cu in oxides too weakly against divalent Cu and the metal, by about 0.1 eV for each Cu atom in our test against measurement. So it makes Cu₂O unstable against CuO and Cu, though the real one is stable. r²SCAN binds monovalent Cu in halides too weakly against divalent Cu and the metal, by 0.3 to 0.5 eV for each Cu atom in our tests against measurement. So it makes the real CuCl, CuBr and CuI unstable, and halides with less Cu too stable.", "Without a U, the gap in r²SCAN+rVV10 of a compound with moments on an open d shell can be several times too narrow.", "r²SCAN+rVV10 can choose the wrong magnetic order, or give one to a crystal that really has none."], "caution": "The crystal's structure or ground state is in some doubt; see the notes after the results.", "structure": {"cell": {"a": 9.053, "b": 12.32, "c": 6.827, "beta": 98.66}, "sites": [["N", "4e", 0.1535, 0.054, 0.0927], ["H", "4e", -0.0057, 0.1085, 0.2629], ["H", "4e", 0.0403, 0.1853, 0.9488], ["H", "4e", 0.1136, 0.002, 0.371], ["H", "4e", 0.1592, 0.1125, 0.8072], ["H", "4e", 0.1833, 0.1364, 0.3634], ["H", "4e", 0.2246, 0.5981, 0.68], ["H", "4e", 0.2387, 0.1997, 0.0017], ["H", "4e", 0.4798, 0.5199, 0.2398], ["H", "4e", 0.4744, 0.1157, 0.3895], ["Cu", "4e", 0.3733, 0.6929, 0.3544], ["C", "4e", 0.1079, 0.0764, 0.2839], ["C", "4e", 0.147, 0.1434, 0.9532], ["C", "4e", 0.2209, 0.5377, 0.5623], ["O", "4e", 0.2765, 0.556, 0.4073], ["O", "4e", 0.4823, 0.0941, 0.2528], ["Cl", "4e", 0.2137, 0.7045, -0.0037], ["Cl", "4e", 0.4675, 0.1667, 0.688]], "relaxed_in": "r²SCAN+rVV10", "starting_structure": "a measured one from the Crystallography Open Database"}, "values": {"mean_charges_e": {"N": -1.31, "H": 0.2, "Cu": 1.13, "C": 0.7, "O": -1.2, "Cl": -0.64}, "charges_of_unlike_sites_e": {"H1": 0.07, "H2": 0.07, "H3": 0.07, "H4": 0.07, "H5": 0.05, "H6": 0.14, "H7": 0.07, "H8": 0.62, "H9": 0.62, "C1": 0.32, "C2": 0.3, "C3": 1.47}, "mean_basin_volumes_Å3": {"N": 10.5, "H": 5.3, "Cu": 10.8, "C": 8.6, "O": 15.8, "Cl": 29.6}}, "ground_state": {"method": "r²SCAN+rVV10", "program": "our DFT code", "energy_above_hull_meV_per_atom": 152, "magnetic_order": "ferromagnetic", "kind_of_order_is_decided_in_this_method": false}, "notes_on_the_results": {"notes": ["The remaining notes are on the crystal's structure and ground state.", "Its volume ends 6% smaller than in the measured structure from which it began. The calculation leaves out thermal and zero-point expansion.", "The magnetic order is undecided, since the lowest states are too close to rank with confidence."]}, "run_times": {"this_property": ["Our DFT code, r²SCAN+rVV10 single point with Bader charges (72 atoms, 60 k-points, spin-polarised): 2.0 min on 16 vCPUs (AMD EPYC)."]}}